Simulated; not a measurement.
{"formula": "Fe2O3", "space_group": "Pna2_1", "property": "lattice thermal conductivity", "of": {"temperature_K": 300}, "method": {"name": "the phonons' Boltzmann equation with three-phonon, four-phonon and isotope scattering but none by spins, and wave-like tunnelling between branches, on forces from r²SCAN+U", "program": "The DFT code, phono3py 4.13 and FourPhonon 1.3, with our own scripts for the force constants", "known_error": "In our test of r²SCAN near 300 K on 44 crystals that are bonded in three dimensions, it lay typically 13% above single crystals' measured values and 50% above polycrystals', and one in ten was off by a factor of 2. None of those was a metal or a magnet, or held hydrogen."}, "notes": ["The conductivity is a mean over directions, for the perfect lattice as it is at 0 K, whether or not that survives to this temperature.", "The force constants were fitted to the forces in 70 randomly displaced supercells, with Born charges found by perturbation theory with PBEsol+U, on the crystal as relaxed in that, with a U of 3.5 eV on Fe.", "The forces are those of the ferrimagnetic state that was calculated, at 0 K. Heat that the spins carry is left out, and so is their scattering of phonons. That scattering would lower the lattice's part, above all where the spins are disordered. In our test at 300 K, MnF₂, MnO and MnTe, and NiO and Fe₂O₃ with a U, came out at 0.7 to 1.4 times their measured conductivities, but Cr₂O₃ at 3.4 times.", "The strongest bonds set the cubic forces' share, which says little of a loosely held atom.", "The carriers' medians are weighted by the heat that each mode carries, and that of the free path needn't be the product of the other two. These medians follow whichever modes still carry the heat, so more scattering can raise them.", "Branches are counted from the lowest at each wavevector.", "The phonons' mesh has 105 wavevectors, and a listed mode's share of the heat is that of all its equivalent wavevectors together. The modes nearest Γ also stand for the longer waves that the mesh misses, so their shares, and those of the lowest frequencies, depend on the mesh. The four-phonon rates are sampled at random, so the lifetime and share of a mode that is scattered mostly that way can be far off.", "Tunnelling between branches is in the conductivity, and is left out of the shares of the heat and of the medians.", "An element's sites are numbered in the order in which the structure lists them.", "The heat capacity and the diffusivity too are the vibrations' alone.", "Wavevectors q are in the reciprocal axes of the conventional cell.", "The remaining notes are on the crystal's structure and ground state.", "A real form can lie above another if it is made at high pressure or temperature. DFT can also misrank two forms, as r²SCAN puts rutile above anatase, and hcp Co above bcc.", "In our tests on oxides, the gap in r²SCAN with a U missed measured ones by 0.5 eV on average, and was about as often too wide as too narrow.", "r²SCAN+U can choose the wrong magnetic order, or give one to a crystal that really has none."], "caution": "The crystal's structure or ground state is in some doubt; see the notes after the results.", "values": {"conductivity_W_per_m_K": 3.9, "conductivity_by_axis_W_per_m_K": {"a": 4.9, "b": 3.7, "c": 3.1}, "isotopically_pure_conductivity_W_per_m_K": 3.9, "conductivity_in_100_nm_grains_W_per_m_K": 3.0, "conductivity_by_axis_within_one_100_nm_grain_W_per_m_K": {"a": 3.8, "b": 2.8, "c": 2.5}, "frequency_below_which_heat_is_carried_in_100_nm_grains_cm-1": {"50%": 73, "90%": 220}, "percent_of_heat_by_the_lowest_three_branches_in_100_nm_grains": 63, "lattice_thermal_diffusivity_mm2_per_s": 1.3, "isochoric_heat_capacity_MJ_per_m3_K": 2.97, "heat_carriers": {"median_free_path_nm": 27, "median_speed_km_per_s": 3.2, "median_lifetime_ps": 8.6, "percent_of_heat_capacity_that_carries_half_the_heat": 0.54}, "frequency_below_which_heat_is_carried_cm-1": {"50%": 63, "90%": 187}, "percent_of_heat_by_frequency_cm-1": {"0 to 50": 30, "50 to 100": 48, "100 to 150": 7, "150 to 200": 7, "200 to 250": 3, "250 to 300": 2, "over 300": 4}, "percent_of_heat_by_branch": {"1": 24, "2": 33, "3": 15, "4": 4, "5": 3, "6": 1, "7 to 120": 19}, "modes_that_carry_the_most_heat": [{"branch": 3, "at": "q = (1/7, 0, 0)", "equivalent_wavevectors": 2, "frequency_cm-1": 72, "speed_km_per_s": 7.3, "lifetime_ps": 12, "percent_of_heat": 6.6}, {"branch": 2, "at": "q = (1/7, 0, 0)", "equivalent_wavevectors": 2, "frequency_cm-1": 38, "speed_km_per_s": 3.9, "lifetime_ps": 29, "percent_of_heat": 4.7}, {"branch": 3, "at": "q = (0, 1/5, 0)", "equivalent_wavevectors": 2, "frequency_cm-1": 54, "speed_km_per_s": 6.9, "lifetime_ps": 12, "percent_of_heat": 4.6}, {"branch": 2, "at": "q = (0, 1/5, 1/3)", "equivalent_wavevectors": 4, "frequency_cm-1": 48, "speed_km_per_s": 3.3, "lifetime_ps": 19, "percent_of_heat": 4.6}, {"branch": 2, "at": "q = (0, 1/5, 0)", "equivalent_wavevectors": 2, "frequency_cm-1": 30, "speed_km_per_s": 3.9, "lifetime_ps": 37, "percent_of_heat": 4.5}, {"branch": 1, "at": "q = (1/7, 1/5, 1/3)", "equivalent_wavevectors": 8, "frequency_cm-1": 58, "speed_km_per_s": 3.2, "lifetime_ps": 8.6, "percent_of_heat": 3.3}, {"branch": 2, "at": "q = (1/7, 0, 1/3)", "equivalent_wavevectors": 4, "frequency_cm-1": 55, "speed_km_per_s": 3.5, "lifetime_ps": 12, "percent_of_heat": 3.2}, {"branch": 2, "at": "q = (1/7, 1/5, 1/3)", "equivalent_wavevectors": 8, "frequency_cm-1": 61, "speed_km_per_s": 3.2, "lifetime_ps": 8.5, "percent_of_heat": 3.1}], "heat_capacity_weighted_anharmonic_linewidth_percent_of_frequency": 2.3, "cubic_forces_at_classical_thermal_displacements_percent_of_harmonic": 16, "four_phonon_percent_of_heat_carrying_phonons_scattering": 18, "tunnelling_percent_of_conductivity": 21}, "measured": ["Measured on Fe2O3 (R-3c): thermal conductivity 11.3 W/(m K) (300 K).", "Measured on Fe2O3 (hematite, R-3c): thermal conductivity 14.7 W/(m K) (in the basal plane, 298 K).", "Measured on Fe2O3 (haematite, R-3c): thermal conductivity 12.1 W/(m K) (single crystal, along c, 298 K)."], "structure": {"cell": {"a": 5.096, "b": 8.803, "c": 9.523}, "sites": [["Fe", "4a", 0.185, 0.1493, 0], ["Fe", "4a", 0.1841, 0.4665, 0.2045], ["Fe", "4a", 0.1939, 0.8404, 0.1932], ["Fe", "4a", 0.1985, 0.1523, 0.4177], ["O", "4a", 0.0143, 0.0131, 0.5705], ["O", "4a", 0.0232, 0.6734, 0.0741], ["O", "4a", 0.0311, 0.3313, 0.0655], ["O", "4a", 0.1491, 0.8319, 0.8303], ["O", "4a", 0.1499, 0.5024, 0.8011], ["O", "4a", 0.152, 0.1616, 0.8045]], "relaxed_in": "r²SCAN+U (U = 2.5 eV on Fe)", "starting_structure": "a measured one from the Crystallography Open Database"}, "ground_state": {"method": "r²SCAN+U", "program": "dft", "energy_above_hull_meV_per_atom": 34, "magnetic_order": "ferrimagnetic"}, "notes_on_the_results": {"notes": ["The conductivity would be 25% higher without four-phonon scattering, and unchanged in the relaxation-time approximation.", "Our own correction for the longest sound waves, which phono3py's mesh samples poorly, gives 16% of the conductivity.", "The grains' walls are taken to scatter every phonon. The conductivity in grains includes 0.81 W/(m K) of tunnelling, which was calculated again with the walls' scattering added to the modes' widths. The values by axis within one grain include tunnelling.", "Tunnelling isn't calculated again for the mean values without four-phonon scattering and with one isotope of each element, but is held at 0.81 W/(m K).", "By the fitted force constants, the lowest optical mode at Γ is 82 cm⁻¹, moving the atoms mostly along a, with 71% of its kinetic energy on Fe (24% on Fe1 and 21% on Fe2) and 29% on O; and the lowest mode of the waves that double the cell, at q = (0, 0, 1/2), is 53 cm⁻¹, moving the atoms mostly along a, with 71% of its kinetic energy on Fe (20% on Fe1 and 19% on Fe2) and 29% on O. A mode can be low because its atoms are heavy, so these shares needn't show which atom is held most loosely.", "A separate calculation of its harmonic spectrum, by frozen waves, found no imaginary mode at its own wavevectors.", "The remaining notes are on the crystal's structure and ground state.", "The crystal lies 34 meV per atom above another structure of this formula, a measured one (COD 2101167) in space group R-3c.", "A non-collinear magnetic order, of which none was calculated, is likely to be lower."]}, "run_times": {"this_property": ["Drawing of randomly displaced supercells: 5 s on 4 vCPUs (AMD EPYC).", "r²SCAN+U single point, 74 runs (spin-polarised): from 30 s (120 atoms, 3 k-points) to 3.1 min (200 atoms, 6 k-points) on 16 vCPUs (AMD EPYC), summing to 94 min.", "PBEsol+U single point (40 atoms, 24 k-points, spin-polarised): 42 s on 4 vCPUs (AMD EPYC).", "PBEsol+U single point (40 atoms, 90 k-points, spin-polarised): 47 s on 16 vCPUs (AMD EPYC).", "PBEsol+U relaxation (40 atoms, 24 k-points, spin-polarised, 5 steps): 36 s on 16 vCPUs (AMD EPYC).", "PBEsol+U single point with band energies, 2 runs (40 atoms, 90 k-points, spin-polarised): 64 s (bands at 37 k-points) and 69 s (bands at 26 k-points) on 16 vCPUs (AMD EPYC).", "PBEsol+U DFPT permittivity and Born charges with their ground state (40 atoms, 54 k-points, further k-points of its own for the field's response, spin-polarised): 97 s on 16 vCPUs (AMD EPYC).", "phono3py and FourPhonon, phonon Boltzmann transport with three-phonon scattering and randomly sampled four-phonon processes, after a fit of force constants to given forces (40 atoms, 105 three-phonon q-points): 15 min on 16 vCPUs (AMD EPYC).", "Together these used 31 vCPU-hours."]}}